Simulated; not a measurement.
{"formula": "Ni3Fe4(PO4)6", "space_group": "P-1", "property": "band gap", "method": {"name": "HSE06, without phonons or spin–orbit coupling", "program": "dft", "known_error": "In our tests on 44 magnetic insulators of 3d metals, HSE06 missed the measured gap, mostly an edge of absorption, by 0.7 eV on average, and was usually too wide."}, "notes": ["Whether the gap is direct is judged in the zone of the magnetic cell, which is twice as large as the crystal's primitive cell and folds its bands.", "Excitations within a partly filled d shell can absorb light far below this gap.", "The remaining notes are on the crystal's structure and ground state.", "r²SCAN+U can choose the wrong magnetic order, or give one to a crystal that really has none."], "structure": {"cell": {"a": 6.327, "b": 7.929, "c": 9.201, "alpha": 104.43, "beta": 108.68, "gamma": 101.24}, "sites": [["Ni", "1a", 0, 0, 0], ["Ni", "2i", 0.2663, 0.8023, 0.2738], ["Fe", "2i", 0.0489, 0.7252, 0.5256], ["Fe", "2i", 0.3902, 0.4521, 0.1202], ["P", "2i", 0.0909, 0.5951, 0.8342], ["P", "2i", 0.2355, 0.1458, 0.7758], ["P", "2i", 0.3974, 0.2254, 0.375], ["O", "2i", 0.022, 0.1907, 0.6692], ["O", "2i", 0.0614, 0.552, 0.6534], ["O", "2i", 0.1177, 0.7876, 0.9246], ["O", "2i", 0.1269, 0.5331, 0.1624], ["O", "2i", 0.2138, 0.9467, 0.7096], ["O", "2i", 0.2347, 0.1939, 0.9508], ["O", "2i", 0.2468, 0.2697, 0.4695], ["O", "2i", 0.2733, 0.0395, 0.2367], ["O", "2i", 0.3066, 0.5338, 0.914], ["O", "2i", 0.3684, 0.7736, 0.5002], ["O", "2i", 0.4541, 0.3695, 0.2982], ["O", "2i", 0.4631, 0.2628, 0.778]], "relaxed_in": "r²SCAN+U (U = 2.4 eV on Ni and 2.5 eV on Fe)", "starting_structure": "a measured one from the Crystallography Open Database"}, "values": {"band_gap_eV": 3.51, "gap_type": "direct", "least_direct_gap_eV": 3.51, "sizes_of_the_largest_moments_within_atomic_spheres_μB": {"Fe": 4.0, "Ni": 1.76, "O": 0.12}}, "ground_state": {"method": "r²SCAN+U", "program": "dft", "energy_above_hull_meV_per_atom": 0, "band_gap_eV": 2.43, "magnetic_order": "antiferromagnetic"}, "run_times": {"this_property": ["HSE06 single point with band energies (74 atoms, 8 k-points, bands at 1 k-point, spin-polarised): 2.3 min on 32 vCPUs (AMD EPYC)."]}}